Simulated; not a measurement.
{"material": "amorphous SiO₂/largely crystalline HfO₂ with an oxide layer of 75% Ge and 25% Pr", "family": "dipole layers between amorphous silica and largely crystalline hafnia", "design": {"dopant": "Ge", "codopant": "Pr", "share": 25}, "added_cations_1e14_per_cm2": {"Ge": 5.44, "Pr": 1.81}, "method": "Learned potentials made this structure. NEP89 quenched the two films, and PET-MAD relaxed them, and then, with every mass set to 25 u, melted the middle of the stack at 5000 K, held it at 3200 K for 4.5 ps, cooled it to 1400 K in 9 ps and then to 100 K, and relaxed it. r²SCAN in our DFT code at 500 eV (PAW, Γ point, dipole correction) then relaxed it for up to 12 steps, towards 0.12 eV/Å. Atoms tagged 0 stayed where the potentials put them, and those tagged 2 moved as one body. The undoped stacks' and crystalline oxides' values were calculated beforehand in our DFT code, with the same PAW files. A threshold shift is the vacuum step of a blank, which is the same stack with a layer of HfO₂, less this stack's. The learned potential is poor for open 4f shells, so it melted La in place of Pr, and only the DFT relaxation tells the two apart. There Pr is trivalent, with its 4f electrons held in the core, so their levels are left out of the gap.", "check_against_measurements": "This method missed its check: for six elements, differences between mean shifts were 0.32 V off, where 0.25 was allowed and predicting no change gives 0.44. That supports a large change's direction, and not its size. The other quantities are unchecked. No measured shift was compared for Ge. No measured shift was compared for Pr.", "limits": "There is no silicon channel, gate metal or fixed charge, and the layer was put at the interface by hand. The potentials have no explicit long-range electrostatics. PET-MAD's energies favour large dipoles more than r²SCAN's do, so it probably exaggerates differences between layers. The slab's free faces can set its gap. The melt's height is fixed by an assumed volume for each oxide, which the added thickness mostly repeats.", "note": "This is one small glass. Its step scatters from glass to glass by 0.6 to 1.2 V, depending on the layer, so only the mean of many is a prediction. A state's shares are as our DFT code divides it among the atoms, and another division would give other shares.", "caution": "Some of these results are doubtful; see the notes after them.", "zero_of_the_shifts": "The blank only adds HfO₂ to HfO₂, which should shift nothing, yet its vacuum step lies 0.26 ± 0.05 V from that of the stack with no layer, for an unknown cause. So the zero of these shifts is unsure by about that much, and those from the blank were mostly more negative than the measured ones. This layer's mean shift is negative from the blank and positive from the stack with no layer, so the calculation doesn't show which way it moves a threshold.", "threshold_shift_of_all_cells_V": {"mean": -0.194, "standard_error": 0.071, "cells": 126, "mean_from_the_stack_with_no_layer": 0.079}, "r2SCAN": {"vacuum_step_hafnia_less_silica_eV": -1.742, "slab_gap_eV": 4.106, "highest_filled_state_shares": {"Si": 0.03, "O": 0.95, "Hf": 0.0, "Ge": 0.0, "Pr": 0.02}, "lowest_empty_state_shares": {"Si": 0.0, "O": 0.39, "Hf": 0.6, "Ge": 0.0, "Pr": 0.0}, "threshold_shift_V": -0.34, "largest_force_left_eV_per_angstrom": 0.263, "dopants": {"Ge": {"effective_coordination_number": 4.02, "oxygen_bond_angstrom": 1.763, "share_of_its_oxygens_on_Si": 0.32, "share_of_its_oxygens_on_Hf": 0.68}, "Pr": {"effective_coordination_number": 5.64, "oxygen_bond_angstrom": 2.438, "share_of_its_oxygens_on_Si": 0.4, "share_of_its_oxygens_on_Hf": 0.6}}, "Si_O_Si_bridges": 41, "oxygens_on_one_Si": 14, "O_O_bonds": 0}, "structure_from_the_learned_potentials": {"cell_angstrom": [10.5, 10.5, 29.0], "elements": "Si Si Si O O Si O Si O O O O O Si O Si O Si O O O Si O O Si O O O O O Si Si Si O Si Si O Si O O O O Si O Si O O O O O Si Si O O O Si Si O O O Si O O Si O O O O O O O O Hf O O O Hf O O O O O O O O O O O Hf Hf O O O O Hf O Hf Hf Hf Hf Hf O O O O Hf O Hf O Hf Hf O O O O Hf O O Hf O Hf Hf Hf O O Hf Hf O Hf Hf O O O O Hf O O O O O O O O O O Ge Ge O O Ge Pr O Ge O O O O O O O O Pr Ge O O Ge O", "tags": "10000010011110101010001000001111110011000001101000111111111011110110100012221221221222211111122111212121121212221121112221122111221221211122122111111111111111111111111", "positions_angstrom": [[3.839, 6.224, 12.037], [4.351, 6.326, 8.764], [2.448, 8.462, 7.915], [2.838, 4.144, 6.075], [7.627, 9.33, 5.218], [5.653, 1.527, 7.665], [5.04, 0.858, 8.963], [7.677, 0.293, 5.912], [6.146, 0.677, 6.345], [6.699, 5.355, 14.948], [0.309, 9.829, 17.986], [4.058, 6.328, 10.391], [3.449, 7.566, 12.788], [7.079, 5.138, 6.018], [7.3, 8.944, 11.363], [1.261, 4.443, 6.325], [0.604, 1.329, 10.856], [0.442, 7.311, 6.266], [4.941, 9.464, 10.672], [1.574, 8.473, 6.532], [0.241, 3.421, 5.524], [9.214, 2.897, 5.84], [7.033, 3.809, 10.517], [8.537, 1.519, 5.181], [8.112, 7.9, 5.848], [5.745, 7.101, 8.606], [7.882, 7.853, 7.469], [10.353, 6.924, 7.717], [9.61, 4.15, 10.008], [9.048, 2.292, 12.161], [0.15, 7.484, 9.229], [9.544, 1.157, 11.132], [8.26, 4.843, 10.651], [0.613, 6.148, 10.023], [7.291, 6.694, 8.458], [4.309, 4.074, 6.754], [8.291, 5.246, 12.232], [8.914, 8.767, 11.348], [3.362, 9.729, 8.263], [4.557, 2.524, 7.066], [8.149, 4.062, 5.456], [8.451, 0.153, 7.33], [8.473, 1.536, 8.198], [9.357, 10.235, 11.891], [4.038, 10.317, 9.627], [7.405, 5.312, 7.609], [1.432, 8.455, 9.171], [3.285, 7.091, 7.83], [7.002, 2.208, 8.268], [9.685, 7.836, 5.413], [6.098, 10.03, 11.688], [2.888, 3.621, 11.401], [9.49, 8.419, 9.868], [8.588, 0.738, 17.167], [0.69, 1.916, 14.393], [1.21, 0.379, 14.472], [1.919, 0.969, 11.693], [8.876, 1.157, 9.689], [1.62, 10.45, 12.918], [4.376, 4.826, 8.188], [5.663, 4.565, 14.022], [7.974, 6.259, 9.86], [2.469, 2.359, 12.327], [0.616, 4.593, 9.514], [0.984, 4.418, 7.945], [1.811, 3.753, 10.201], [6.424, 1.117, 11.334], [9.368, 2.627, 7.438], [8.402, 2.474, 15.088], [7.318, 6.586, 5.283], [1.026, 5.926, 5.687], [5.529, 4.662, 5.828], [1.452, 9.99, 19.657], [3.776, 6.413, 21.996], [6.264, 1.167, 23.755], [3.776, 9.912, 21.998], [0.137, 2.825, 19.57], [6.306, 6.413, 21.799], [1.059, 6.409, 21.82], [6.399, 3.657, 17.721], [6.263, 4.664, 23.753], [3.464, 1.159, 23.816], [6.749, 0.081, 18.9], [8.703, 8.161, 23.819], [1.018, 4.66, 23.776], [6.264, 8.169, 23.749], [9.033, 2.906, 22.004], [10.352, 3.065, 17.567], [8.632, 10.042, 18.849], [4.968, 0.491, 18.27], [7.518, 5.484, 19.745], [3.957, 2.446, 17.772], [8.43, 2.758, 19.195], [6.305, 9.92, 21.795], [2.315, 6.41, 23.399], [0.559, 8.152, 20.106], [4.432, 7.923, 18.124], [9.758, 3.067, 13.799], [10.151, 1.158, 22.299], [8.222, 2.682, 17.085], [7.556, 9.911, 23.383], [5.274, 7.866, 20.037], [1.06, 9.911, 21.818], [4.898, 9.477, 16.992], [5.11, 5.583, 12.898], [2.315, 2.908, 23.399], [2.47, 10.472, 15.346], [10.148, 4.658, 22.301], [8.678, 4.808, 16.643], [7.556, 6.411, 23.386], [2.315, 9.91, 23.4], [9.033, 9.909, 22.002], [4.843, 4.36, 20.12], [4.723, 1.419, 20.115], [6.308, 2.909, 21.796], [3.394, 2.955, 19.712], [8.172, 8.29, 19.75], [10.191, 4.709, 20.238], [7.556, 2.907, 23.385], [3.463, 8.16, 23.815], [4.894, 4.662, 22.28], [7.452, 6.833, 16.043], [1.081, 6.204, 19.742], [1.06, 2.904, 21.817], [3.779, 2.911, 22.0], [2.102, 6.442, 16.66], [6.795, 3.74, 19.791], [10.418, 4.93, 13.634], [4.894, 8.164, 22.277], [4.896, 1.162, 22.279], [8.753, 8.624, 16.907], [1.019, 8.162, 23.776], [8.702, 4.657, 23.817], [3.923, 7.053, 16.281], [10.149, 8.16, 22.301], [0.247, 6.184, 17.891], [1.87, 1.559, 19.593], [2.701, 6.818, 18.589], [1.02, 1.162, 23.776], [8.706, 1.157, 23.818], [4.622, 3.916, 15.215], [9.033, 6.41, 22.007], [3.462, 4.662, 23.814], [10.003, 0.804, 20.053], [6.52, 8.306, 15.209], [10.369, 4.738, 16.934], [6.883, 7.126, 19.688], [5.997, 1.466, 16.447], [2.768, 5.0, 12.221], [5.997, 2.813, 11.505], [7.549, 10.327, 15.124], [10.298, 10.1, 15.024], [10.415, 9.04, 16.442], [1.903, 4.221, 19.323], [6.363, 7.057, 17.902], [6.166, 3.224, 13.219], [2.928, 0.454, 10.575], [9.01, 6.984, 14.796], [5.779, 10.041, 13.274], [3.322, 9.638, 18.98], [1.169, 7.957, 15.935], [4.073, 8.882, 14.542], [5.152, 3.006, 16.588], [4.406, 3.271, 10.907], [9.614, 7.679, 12.31], [9.342, 6.249, 13.266], [1.308, 4.766, 15.963]]}, "structure_after_r2SCAN": {"cell_angstrom": [10.5, 10.5, 29.0], "elements": "Si Si Si O O Si O Si O O O O O Si O Si O Si O O O Si O O Si O O O O O Si Si Si O Si Si O Si O O O O Si O Si O O O O O Si Si O O O Si Si O O O Si O O Si O O O O O O O O Hf O O O Hf O O O O O O O O O O O Hf Hf O O O O Hf O Hf Hf Hf Hf Hf O O O O Hf O Hf O Hf Hf O O O O Hf O O Hf O Hf Hf Hf O O Hf Hf O Hf Hf O O O O Hf O O O O O O O O O O Ge Ge O O Ge Pr O Ge O O O O O O O O Pr Ge O O Ge O", "tags": "10000010011110101010001000001111110011000001101000111111111011110110100012221221221222211111122111212121121212221121112221122111221221211122122111111111111111111111111", "positions_angstrom": [[3.964, 6.124, 12.033], [4.351, 6.326, 8.764], [2.448, 8.462, 7.915], [2.838, 4.144, 6.075], [7.627, 9.33, 5.218], [5.653, 1.527, 7.665], [5.045, 0.862, 8.952], [7.677, 0.293, 5.912], [6.146, 0.677, 6.345], [6.968, 5.124, 14.809], [0.531, 9.438, 17.664], [4.085, 6.27, 10.384], [3.595, 7.452, 12.804], [7.079, 5.138, 6.018], [7.332, 8.848, 11.334], [1.261, 4.443, 6.325], [0.665, 1.036, 10.709], [0.442, 7.311, 6.266], [5.018, 9.343, 10.513], [1.574, 8.473, 6.532], [0.241, 3.421, 5.524], [9.214, 2.897, 5.84], [7.034, 3.79, 10.417], [8.537, 1.519, 5.181], [8.112, 7.9, 5.848], [5.745, 7.101, 8.606], [7.882, 7.853, 7.469], [10.353, 6.924, 7.717], [9.618, 4.122, 9.945], [9.236, 2.261, 12.063], [0.176, 7.461, 9.224], [9.613, 1.072, 11.075], [8.271, 4.805, 10.593], [0.62, 6.131, 10.031], [7.291, 6.694, 8.458], [4.309, 4.074, 6.754], [8.343, 5.189, 12.174], [8.942, 8.7, 11.323], [3.362, 9.729, 8.263], [4.557, 2.524, 7.066], [8.149, 4.062, 5.456], [8.451, 0.153, 7.33], [8.473, 1.536, 8.198], [9.305, 10.192, 11.917], [4.081, 10.285, 9.592], [7.405, 5.312, 7.609], [1.456, 8.432, 9.181], [3.285, 7.091, 7.83], [7.002, 2.208, 8.268], [9.685, 7.836, 5.413], [6.126, 9.952, 11.542], [2.897, 3.547, 11.4], [9.527, 8.411, 9.852], [8.783, 0.255, 16.815], [0.628, 1.686, 14.404], [1.269, 0.18, 14.406], [1.949, 0.876, 11.646], [8.886, 1.118, 9.668], [1.686, 10.346, 12.85], [4.376, 4.826, 8.188], [5.874, 4.404, 13.884], [7.994, 6.252, 9.848], [2.352, 2.305, 12.291], [0.631, 4.576, 9.512], [0.984, 4.418, 7.945], [1.822, 3.742, 10.205], [6.496, 1.022, 11.18], [9.368, 2.627, 7.438], [8.308, 1.982, 14.771], [7.318, 6.586, 5.283], [1.026, 5.926, 5.687], [5.529, 4.662, 5.828], [1.657, 9.582, 19.329], [4.032, 5.98, 21.663], [6.52, 0.733, 23.422], [4.032, 9.479, 21.665], [0.413, 2.373, 19.354], [6.562, 5.98, 21.465], [1.315, 5.976, 21.486], [6.772, 3.003, 17.309], [6.519, 4.231, 23.42], [3.72, 0.726, 23.483], [6.983, -0.365, 18.55], [8.959, 7.728, 23.486], [1.274, 4.226, 23.442], [6.519, 7.736, 23.415], [9.289, 2.473, 21.671], [10.821, 2.45, 17.351], [8.837, 9.52, 18.546], [5.201, 0.087, 17.933], [7.691, 4.949, 19.395], [4.225, 2.103, 17.482], [8.755, 2.341, 18.869], [6.561, 9.487, 21.461], [2.571, 5.977, 23.066], [0.714, 7.718, 19.756], [4.6, 7.494, 17.919], [9.803, 2.982, 13.79], [10.407, 0.724, 21.966], [8.677, 2.182, 16.771], [7.812, 9.478, 23.05], [5.471, 7.414, 19.784], [1.316, 9.478, 21.485], [5.072, 9.012, 16.79], [5.275, 5.455, 12.813], [2.571, 2.475, 23.065], [2.53, 10.297, 15.287], [10.404, 4.224, 21.968], [9.504, 3.905, 15.766], [7.812, 5.977, 23.052], [2.571, 9.477, 23.066], [9.288, 9.476, 21.669], [5.112, 3.935, 19.79], [5.054, 1.053, 19.776], [6.564, 2.476, 21.463], [3.645, 2.549, 19.379], [8.335, 7.808, 19.539], [10.406, 4.286, 19.912], [7.812, 2.474, 23.052], [3.719, 7.727, 23.482], [5.15, 4.229, 21.946], [7.55, 6.762, 15.803], [1.235, 5.773, 19.359], [1.316, 2.471, 21.484], [4.035, 2.478, 21.667], [2.415, 6.058, 16.256], [7.01, 3.173, 19.418], [10.632, 4.782, 13.328], [5.149, 7.731, 21.944], [5.152, 0.729, 21.946], [8.992, 8.127, 16.838], [1.275, 7.728, 23.443], [8.958, 4.224, 23.484], [4.201, 6.727, 15.976], [10.405, 7.727, 21.968], [0.527, 5.518, 17.453], [2.162, 1.117, 19.343], [2.873, 6.392, 18.222], [1.276, 0.729, 23.443], [8.962, 0.724, 23.484], [4.88, 3.67, 15.045], [9.289, 5.976, 21.674], [3.718, 4.228, 23.481], [10.264, 0.367, 19.754], [6.723, 8.195, 14.905], [11.053, 4.0, 16.544], [7.071, 6.61, 19.465], [5.903, 0.862, 15.976], [2.892, 4.907, 12.251], [6.042, 2.714, 11.357], [7.822, 10.205, 14.544], [10.42, 9.731, 14.804], [10.574, 8.597, 16.162], [2.16, 3.828, 19.089], [6.554, 6.647, 17.665], [6.349, 3.09, 13.038], [3.097, 0.441, 10.645], [9.237, 6.729, 14.73], [5.774, 10.01, 13.11], [3.531, 9.196, 18.738], [1.365, 7.566, 15.656], [4.26, 8.833, 14.488], [5.402, 2.519, 16.213], [4.397, 3.119, 10.904], [9.63, 7.639, 12.309], [9.52, 6.104, 13.145], [2.012, 4.197, 15.665]]}, "notes_on_the_results": {"known_limit": "Where our DFT code holds a lanthanide's 4f shell in the core, it uses pslibrary's PAW files with an added f projector. That projector was set by agreement with VASP, so a repeat in VASP isn't wholly independent. "}, "run_times": ["melt and quench of 2 cells with the learned potential PET-MAD, 64 runs (167 atoms): 2,354 to 7,652 s each on 4 vCPUs (AMD EPYC, Intel Xeon).", "r²SCAN relaxation in our DFT code, 128 runs (167 atoms): 115 to 1,089 s each on 16 vCPUs (AMD EPYC, Intel Xeon).", "HSE06 single point in our DFT code, 4 runs (167 atoms): 449 to 905 s each on 16 vCPUs (AMD EPYC, Intel Xeon)."]}